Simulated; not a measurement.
{"formula": "Bi2Ti2O7", "space_group": "Ima2", "property": "orbital make-up of the electronic states", "method": {"name": "r²SCAN, with Löwdin's projections of the states", "program": "our DFT code", "known_error": "In our tests on 61 crystals, our DFT code and VASP agreed within 0.05 eV on a centre and 1 point on a share nine times in ten, but another choice of orbitals often changes a share by 10 to 60% of itself, and typically moves a centre by 0.1 eV, or by 0.3 for an early metal's d and 0.7 for a metal's p."}, "notes": ["Our DFT code projects the states on free atoms' orbitals, made orthogonal by Löwdin's method, and our own script averages over energy, so counts and shares are approximate.", "A shell's centre is the mean energy of the middle 80% of its filled states, over all its element's atoms, and its marks are the means around their 10% and 90% points. Its count includes its share of the bonds, so a formally empty shell has one too.", "What a shell has below the lowest energy that is counted, as in the 2s bands of N, O and F, is left out, so its count can be short.", "Energies are from the valence-band top, and states are counted down to −12 eV, or −17 for Bi 6s. A shell may have gaps between its marks, so its centre is a mean and needn't be a level. Weight in a distant band can pull a mark far out, and the centre too.", "The shares of the highest filled and the lowest empty state are means over any states that are degenerate with them. Those within 0.3 eV can differ, since a flatter band nearby can outweigh that state.", "The rest of the states lies in shells that aren't named, such as most elements' outer s, or in no orbital, as between the atoms. Most metals' empty p shells aren't projected on, so their neighbours' counts and shares take in part of that weight.", "These states are calculated without spin–orbit coupling, which would split Bi 6p.", "The remaining notes are on the crystal's structure and ground state.", "With spin–orbit coupling a gap in r²SCAN is usually too narrow, so it needn't be nearer the real one than the gap without."], "values": {"filled_shells": {"Bi 6s": {"electrons_per_atom": 1.7, "centre_eV": -7.94, "lower_mark_eV": -9.8, "upper_mark_eV": -0.5}, "Bi 6p": {"electrons_per_atom": 1.3, "centre_eV": -3.77, "lower_mark_eV": -5.0, "upper_mark_eV": -1.3}, "Ti 3d": {"electrons_per_atom": 1.9, "centre_eV": -3.24, "lower_mark_eV": -4.8, "upper_mark_eV": -1.3}, "O 2p": {"electrons_per_atom": 4.9, "centre_eV": -2.56, "lower_mark_eV": -4.7, "upper_mark_eV": -0.8}}, "shares_within_0.3_eV_of_the_valence_band_top_percent": {"O 2p": 72, "Bi 6s": 17, "Bi 6p": 5, "Ti 3d": 4, "the rest": 2}, "shares_within_0.3_eV_of_the_conduction_band_bottom_percent": {"Ti 3d": 83, "Bi 6p": 7, "O 2p": 7, "the rest": 2}, "shares_of_the_highest_filled_state_percent": {"O 2p": 71, "Bi 6s": 18, "Bi 6p": 6, "Ti 3d": 4, "the rest": 1}, "shares_of_the_lowest_empty_state_percent": {"Ti 3d": 90, "O 2p": 5, "Bi 6p": 4, "the rest": 1}}, "structure": {"cell": {"a": 7.38, "b": 10.235, "c": 7.584}, "sites": [["Bi", "4a", 0, 0, 0], ["Bi", "4b", 0.25, 0.2062, 0.3333], ["Ti", "4a", 0, 0, 0.5672], ["Ti", "4b", 0.25, 0.7384, 0.8], ["O", "4b", 0.25, 0.0677, 0.5544], ["O", "4b", 0.25, 0.1322, 0.0053], ["O", "4b", 0.25, 0.6707, 0.5798], ["O", "8c", 0.0515, 0.6334, 0.891], ["O", "8c", 0.065, 0.6185, 0.2645]], "relaxed_in": "r²SCAN", "starting_structure": "a calculated one from the Alexandria database"}, "ground_state": {"method": "r²SCAN", "program": "our DFT code", "energy_above_hull_meV_per_atom": 18, "magnetic_order": "none"}, "notes_on_the_results": {"notes": ["The remaining notes are on the crystal's structure and ground state.", "The crystal's relaxation began in space group Pna2_1 with 44 atoms in the primitive cell, and ended within 0.03 Å of the higher symmetry of space group Ima2.", "Without spin–orbit coupling, a wide gap in r²SCAN of an oxide of Bi is typically within about 10% of the measured edge of absorption."]}, "run_times": {"this_property": ["Our DFT code, r²SCAN single point with density of states (22 atoms, 5×5×5 k-mesh, 11×11×11 k-mesh for the density of states): 96 s on 16 vCPUs (AMD EPYC)."]}}